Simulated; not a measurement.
{"film": "amorphous InGaZnO₄ of low density (5.24 g/cm³)", "defect": "one N in place of an O", "series": "N atoms in place of O in amorphous InGaZnO₄ of low density (5.24 g/cm³), from site to site", "method": "Plane-wave PAW DFT in our DFT code, at the one k-point (¼, ¼, ¼) and at the film's own fixed lattice. r²SCAN found the structures, with the middle of a smooth cutoff at 330 eV in the searches and then at 540 eV. HSE06, DD-PBE0 and HISS are single points at those structures, at 510 eV. DD-PBE0 has 1/ε∞ = 0.307 of exact exchange, by the film's calculated ε∞, and HISS is a double range-separated hybrid. An even number of electrons was relaxed without spin, and then tested for a lower magnetic state in r²SCAN, but not in the hybrids. \"HSE06, relaxed\" is no single point, but has each structure converged again in HSE06. At each charge DFT relaxed starting structures about the site. Where a first round of those gave a form of the wanted sort, with an even number of electrons, a learned potential proposed more. The lowest form of that sort was taken, which needn't be the lowest in the cell. Where hops were searched, it then settled, step by step, into any lower minimum that it reaches with its charge kept, either over less than 0.2 eV or, if that minimum is no hop away, by a way no higher than its lowest hop. The film wasn't annealed about it. At −1 it's the ion N³⁻ at the chosen O's site, or within 2.5 Å of it. At 0 that N has one hole, and at +1 it's bonded to a neighbouring O, wherever the two then lie. A lone N with two holes, or one that is bonded to several O, wasn't searched. A single hole counts as trapped if two atoms have at least 0.45 of its spin in r²SCAN, by Hirshfeld's moments. r²SCAN tends to spread a hole, and to distort the film too little about it. It may find none where a hybrid would, and the hybrids' single points may bind one too weakly. That, or a missed form, would make the correlation energy U too low. A formation energy has the Fermi level at the same method's conduction edge, counts N from ½N₂ and O from ½O₂ at rest, and has Kumagai and Oba's correction for a charge's images. A level (q/q′) is the Fermi level at which those charges' lowest forms tie. Unless they say otherwise, levels are counted from the same method's conduction edge in the perfect cell, with its atoms at rest, so a positive one is in the band. The valence edge is that cell's highest filled level, and a level under it means that the holes would rather be in the band. Two charges' forms may lie at different places, and what is calculated from both then includes the energy of that move. The edges are from a 2×2×2 mesh through Γ. Electrons that spread over more than a quarter of the atoms are the band's, and give no value. Atoms' charges and spins, lengths and harmonic wavenumbers are r²SCAN's, the last with all but the defect's own atoms held. A free energy adds the ideal gases, those atoms' modes and an O₂'s spin states, less the chosen O's three modes for each O of the film that those atoms include or replace, and no other change in the film's vibrations or edges. To see whether the glass itself had relaxed, each of r²SCAN's forms was undone and relaxed, which can miss a gain. A form one hop away wasn't, and may include one. It's the end of a hop that was recorded, and others may end lower. In, Ga and Zn count as bonded to O, F or N within 2.65, 2.35 and 2.5 Å, and to Cl within 0.35 more. Two anions are bonded within 2.1 Å, or 2.3 with Cl. A metal's count of O leaves out an added O₂. Its bond to O is broken or made if it passes that length by 0.15 Å on both sides. Coordinates are in Å from the middle of the defect's anions, or from the O that has most of a lone hole, as are a form's distances to the chosen site and to other forms. The film's change leaves out any atom that is added or taken out, with its bonds.", "film's_making": "The film is modelled by 8 cubic, periodic and stoichiometric cells of 168 atoms, with no surface and no hydrogen of their own. A learned potential cooled each from a melt, at 10 K/ps from 1,900 to 700 K, in a swollen box that it then released, which left it less dense, with wider voids. r²SCAN relaxed the cells to zero pressure, though a cube keeps a shear stress of about 1 GPa, and aged them: it put a vacancy (neutral, and +2) or a proton at each O, or a hydride beside each metal atom, relaxed, undid that and relaxed again, and kept any form that was over 0.04 eV lower with no O–O or metal–metal bond. A wider search can still find lower ones. A sputtered or ALD film isn't made so, and its structure may differ.", "known_errors": "At 30 sites of ten such defects in three compositions, r²SCAN's search was repeated with up to twice the starts and other random shakes. Of their 55 forms, 51 kept their energy within 0.05 eV. The other four differed by 0.3 to 0.5 eV (20 to 35% of r²SCAN's mean gap), two each way, so a search can miss a lower form. In cells four times as large, relaxed again in r²SCAN at the lower cutoff and with no new search, 55 formation energies moved by 0.13 eV, and 39 levels by 0.12 (root mean squares; both about 9% of that gap). Those of charged added O, of two holes and of two trapped electrons moved by up to 0.5. At the same structures, 16 r²SCAN levels differed in VASP by 0.04 eV, and 47 formation energies by 0.08 (root mean squares; 3 and 6% of that gap). From each method's conduction edge, 27 two-electron levels of added O, and of N, F or Cl in an O's place, lay on average 0.60 eV higher in r²SCAN than in the RPA with G₀W₀'s edge, and 0.42 higher in HSE06 (20 and 14% of G₀W₀'s gap). DD-PBE0's and HISS's differed from the RPA's by 2 and 4% of it (root mean squares).", "lab_check": "No energy or level of this defect in an amorphous film was compared with a measurement, so those and their trends with composition are unchecked. In crystals, the enthalpies of making Zn₃N₂, GaN and InN from their metals' oxides and N₂, with O₂ given off, were compared with measured ones, at 298 K and with r²SCAN's harmonic modes. HSE06's were 8% too low (0.39 eV for each N; a root mean square), which misses our bar of 0.2 eV, DD-PBE0's 8%, r²SCAN's 6% and HISS's 3%. HSE06's changes between metals were off by 22% of the measured changes, within our bar of 50%. In crystalline ZnO, the (0/−1) level's depth under the conduction edge was compared with a measured optical threshold. HSE06's was 45% too shallow (0.95 eV), which misses our bar of 0.3 eV, r²SCAN's 72%, DD-PBE0's 30% and HISS's 27%, though a threshold can overstate a level's depth. There HSE06 puts most of the neutral form's hole on N, as is observed. The level's change between oxides is unchecked. HSE06's gap of amorphous InGaZnO₄ is 21% under measured ones, and DD-PBE0's and HISS's are 8 to 9% over.", "cell": {"atoms": "In24 Ga24 Zn24 O96", "side_Å": 13.5, "film's_density_g/cm³": 5.24}, "site": "cell 4, site 124 (In2Zn2), an O that was chosen at random, apart from its cell's others", "that_O_in_the_perfect_film": {"its_metals_(and_how_many_O_each_has)": "Zn at 2.02 Å (4 O), Zn at 2.04 Å (5 O), In at 2.22 Å (6 O), In at 2.23 Å (5 O)", "Bader_charge_e": -1.29, "electron's_potential_energy_over_the_mean_at_O_eV": -0.18, "atoms_within_3.5_Å_of_it_xyz": "O 0.00 0.00 0.00; Zn 0.07 -0.85 -1.83; Zn 0.39 1.92 0.54; In -2.03 0.01 0.91; In 1.30 -0.87 1.59; O -1.30 1.99 1.61; O 1.64 1.22 2.11; O -0.51 -1.20 2.68; O -2.11 -2.16 0.64; O 0.88 -2.87 1.02; O 2.22 2.32 -0.26; O 1.26 0.14 -3.02; O 0.17 -2.80 -1.94; O -1.70 -1.09 -2.75; Ga -0.81 -2.84 1.74; O -3.36 0.46 -0.67"}, "cell's_gap_eV": {"r²SCAN": 1.56, "HSE06": 2.66, "DD-PBE0": 3.91, "HISS": 3.53, "HSE06, relaxed": 2.73}, "calculated_static_permittivity_in_the_correction": 10.0, "charges": [{"charge": "+1", "starting_structures": "33, of which 1 shared their charge with a band, or had no bond to hold it", "it_is": "N bonded to an O", "bonds": ["O–N at 1.509 Å"], "its_anions": [{"atom": "O", "its_metals_(and_how_many_O_each_has)": "Zn at 1.94 Å (4 O), In at 2.15 Å (5 O)", "Bader_charge_e": -0.88}, {"atom": "N", "its_metals_(and_how_many_O_each_has)": "Zn at 2.04 Å (3 O), In at 2.22 Å (4 O), In at 2.27 Å (4 O)", "Bader_charge_e": -0.83}], "from_the_chosen_site_Å": 0.85, "film's_change": {"furthest_move": "O by 1.86 Å", "move_over_0.5_Å": "8 O, 3 Zn, 2 In and 1 Ga", "bonds_broken": "3 In–O, 1 Ga–O and 2 Zn–O", "bonds_made": "2 In–O, 1 Ga–O and 3 Zn–O"}, "atoms_within_3.5_Å_xyz": "O 0.27 0.68 -0.18; N -0.27 -0.68 0.18; Zn 0.16 1.80 1.40; Zn -0.24 -1.70 -1.58; In 1.98 0.61 -1.48; In -2.27 -0.51 1.22; In 1.04 -1.88 1.52; O 0.89 -0.62 -2.82; O -1.67 1.54 2.03; O 3.17 0.07 0.20; O 2.18 -2.65 -0.17; O 1.57 1.44 2.70", "its_own_atoms'_wavenumbers_cm⁻¹": [772, 580, 486, 476, 322, 248], "highest_filled_Kohn–Sham_level,_where_it's_over_the_valence_edge_and_lies_at_the_defect,_from_the_conduction_edge_eV": {"r²SCAN": -1.3, "HSE06": -2.32, "DD-PBE0": -3.53, "HISS": -3.13, "HSE06, relaxed": -2.28}, "formation_energy_eV": {"r²SCAN": 5.42, "HSE06": 5.73, "DD-PBE0": 6.39, "HISS": 6.52, "HSE06, relaxed": 5.77}, "of_which_the_images'_correction_in_r²SCAN_eV": 0.12, "to_add_for_a_free_energy_eV": {"against": "1 bar of N₂ and 0.2 bar of O₂"}}, {"charge": "0", "starting_structures": "7, of which 1 shared their charge with a band, or had no bond to hold it", "its_anions": [{"atom": "N", "its_metals_(and_how_many_O_each_has)": "Zn at 1.96 Å (3 O), Zn at 2.18 Å (4 O), In at 2.22 Å (4 O), In at 2.24 Å (4 O)", "Bader_charge_e": -1.22, "spin": 0.63}], "atoms_with_at_least_0.1_of_the_hole's_spin": [{"atom": "N", "its_metals_(and_how_many_O_each_has)": "Zn at 1.96 Å (3 O), Zn at 2.18 Å (4 O), In at 2.22 Å (4 O), In at 2.24 Å (4 O)", "Bader_charge_e": -1.22, "spin": 0.63, "is_the_defect's_own_atom": true}], "from_the_chosen_site_Å": 0.08, "film's_change": {"furthest_move": "Zn by 0.10 Å"}, "atoms_within_3.5_Å_xyz": "N 0.00 0.00 0.00; Zn 0.08 -0.73 -1.82; Zn 0.43 2.04 0.65; In -2.03 0.10 0.89; In 1.32 -0.80 1.62; O -1.26 2.10 1.62; O -0.46 -1.16 2.75; O -2.10 -2.09 0.69; O 1.68 1.32 2.18; O 0.88 -2.81 1.04; O 2.18 2.36 -0.23; O 1.28 0.20 -3.05; O 0.21 -2.69 -1.97; Ga -0.80 -2.77 1.78; O -1.69 -1.02 -2.76; O -3.38 0.53 -0.67", "formation_energy_eV": {"r²SCAN": 4.68, "HSE06": 4.84, "DD-PBE0": 4.87, "HISS": 4.96, "HSE06, relaxed": 4.82}}, {"charge": "−1", "starting_structures": "21", "it_is": "a nitride ion", "its_anions": [{"atom": "N", "its_metals_(and_how_many_O_each_has)": "Zn at 1.94 Å (3 O), Zn at 1.96 Å (4 O), In at 2.15 Å (4 O), In at 2.16 Å (4 O)", "Bader_charge_e": -1.52}], "from_the_chosen_site_Å": 0.1, "film's_change": {"furthest_move": "In by 0.18 Å"}, "atoms_within_3.5_Å_xyz": "N 0.00 0.00 0.00; Zn 0.06 -0.88 -1.73; Zn 0.39 1.86 0.51; In 1.26 -0.90 1.49; In -1.96 -0.04 0.92; O -1.27 2.01 1.73; O 1.69 1.19 2.21; O -0.43 -1.32 2.79; O -2.10 -2.25 0.76; O 2.30 2.30 -0.19; O 1.28 0.06 -3.00; O 0.89 -3.00 1.08; O -1.70 -1.18 -2.71; O -3.38 0.38 -0.61; O 0.22 -2.85 -1.96", "its_own_atoms'_wavenumbers_cm⁻¹": [636, 502, 479], "highest_filled_Kohn–Sham_level,_where_it's_over_the_valence_edge_and_lies_at_the_defect,_from_the_conduction_edge_eV": {"r²SCAN": -0.83, "HSE06": -1.86, "DD-PBE0": -3.06, "HISS": -2.61, "HSE06, relaxed": -1.9}, "formation_energy_eV": {"r²SCAN": 3.82, "HSE06": 3.56, "DD-PBE0": 3.09, "HISS": 3.41, "HSE06, relaxed": 3.51}, "of_which_the_images'_correction_in_r²SCAN_eV": 0.15, "to_add_for_a_free_energy_eV": {"against": "1 bar of N₂ and 0.2 bar of O₂", "100 °C": -0.04}}], "between_the_charges'_forms_in_r²SCAN_Å": {"+1 and 0": 0.9, "+1 and −1": 0.8, "0 and −1": 0.1}, "levels_from_the_conduction_edge_eV": {"(+1/−1)": {"r²SCAN": -0.8, "HSE06": -1.09, "DD-PBE0": -1.65, "HISS": -1.55, "HSE06, relaxed": -1.13}, "(+1/0)": {"r²SCAN": -0.74, "HSE06": -0.9, "DD-PBE0": -1.52, "HISS": -1.56, "HSE06, relaxed": -0.95}, "(0/−1)": {"r²SCAN": -0.86, "HSE06": -1.28, "DD-PBE0": -1.78, "HISS": -1.55, "HSE06, relaxed": -1.3}}, "those_levels_over_the_valence_edge_eV": {"(+1/−1)": {"r²SCAN": 0.76, "HSE06": 1.57, "DD-PBE0": 2.26, "HISS": 1.98, "HSE06, relaxed": 1.6}, "(+1/0)": {"r²SCAN": 0.82, "HSE06": 1.77, "DD-PBE0": 2.39, "HISS": 1.97, "HSE06, relaxed": 1.77}, "(0/−1)": {"r²SCAN": 0.69, "HSE06": 1.38, "DD-PBE0": 2.12, "HISS": 1.99, "HSE06, relaxed": 1.42}}, "correlation_energy_U,_the_second_electron's_level_less_the_first's_eV": {"r²SCAN": -0.12, "HSE06": -0.38, "DD-PBE0": -0.26, "HISS": 0.01, "HSE06, relaxed": -0.35}, "stablest_of_these_charges_at_the_conduction_edge,_before_any_hop": {"r²SCAN": "−1", "HSE06": "−1", "DD-PBE0": "−1", "HISS": "−1", "HSE06, relaxed": "−1"}, "those_methods_agree_on_it": true, "formation_energy_of_this_site's_bare_vacancy,_before_any_settling_elsewhere,_by_charge_eV": {"+2": {"r²SCAN": 3.72, "HSE06": 4.04, "DD-PBE0": 5.19, "HISS": 5.05, "HSE06, relaxed": 4.11}, "0": {"r²SCAN": 4.01, "HSE06": 3.85, "DD-PBE0": 3.93, "HISS": 4.23, "HSE06, relaxed": 3.84}}, "energy_of_filling_it_from_½N₂,_with_electrons_at_the_conduction_edge_eV": {"from charge 0 to −1": {"r²SCAN": -0.19, "HSE06": -0.29, "DD-PBE0": -0.85, "HISS": -0.82, "HSE06, relaxed": -0.33}, "from charge +2 to −1": {"r²SCAN": 0.1, "HSE06": -0.48, "DD-PBE0": -2.11, "HISS": -1.64, "HSE06, relaxed": -0.59}}, "notes": ["At charge +1, the film doesn't go back once the defect is undone, but in r²SCAN stays 0.23 eV over where it began."], "note_on_the_runs": "A run of rough relaxations has up to four, with the time of all and the steps of the longest.", "run_times": ["rough r²SCAN relaxations of a search, in our DFT code, 31 runs (168 atoms): 138 to 1,966 s each on 4 vCPUs (AMD EPYC, Intel Xeon).", "relaxations with a learned potential, and not DFT, 2 runs (168 atoms): 6 to 7 s each on one shared H100.", "r²SCAN relaxation and single point, in our DFT code, 4 runs (168 atoms): 396 to 1,173 s each on 8 vCPUs (Intel Xeon).", "single points in HSE06, DD-PBE0, HISS, with the search for lower states, in our DFT code, 4 runs (168 atoms): 43 to 129 s each on one H100.", "HSE06 relaxation and single point, in our DFT code, 4 runs (168 atoms): 23 to 49 s each on one H100.", "r²SCAN force constants by finite differences, in our DFT code, 3 runs (168 atoms): 204 to 1,586 s each on 8 vCPUs (AMD EPYC, Intel Xeon).", "the molecule N₂ in each method, with its modes, in our DFT code (2 atoms): 323 s on 8 vCPUs (Intel Xeon).", "the molecule O₂ in each method, in our DFT code (2 atoms): 46 s on one H200.", "rough r²SCAN relaxations of a search, in our DFT code (168 atoms): 11 s on one H200.", "r²SCAN relaxation and single point, in our DFT code (168 atoms): 18 s on one H200.", "single points in r²SCAN, HSE06, DD-PBE0, HISS, with the search for lower states, in our DFT code (168 atoms): 125 s on one H200.", "single points in HSE06, with the search for lower states, in our DFT code (168 atoms): 43 s on one H100."]}